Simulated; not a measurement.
{"formula": "Ba3Ni4Ga2", "space_group": "C2/m", "property": "Bader charges", "method": {"name": "r²SCAN, with Bader's analysis of the density", "program": "our DFT code", "known_error": "In our tests on over 100 crystals, our DFT code's and VASP's mean charges of an element differed by 0.01 e in the median, and by about 0.3 e at most, in perchlorates, where our DFT code's match a calculation with all the electrons."}, "notes": ["Sites are numbered by element in the order of the structure's list, and are given only where an element's atoms differ by 0.05 e or more.", "A Bader charge is not an oxidation state: in a salt it's usually smaller, and in an alloy it also counts how the atoms share the space.", "Our own script averages the atoms' charges, and gives any maximum of the density on a bond between two like atoms of a non-metal or metalloid to those atoms.", "Electrons between the atoms, as in an electride, count as an atom's unless the density has a maximum there."], "values": {"mean_charges_e": {"Ba": 1.09, "Ni": -0.68, "Ga": -0.27}, "charges_of_unlike_sites_e": {"Ba1": 1.16, "Ba2": 1.06, "Ni1": -0.85, "Ni2": -0.51}, "mean_basin_volumes_Å3": {"Ba": 28.8, "Ni": 20.1, "Ga": 21.6}}, "structure": {"cell": {"a": 11.409, "b": 4.215, "c": 8.889, "beta": 100.45}, "sites": [["Ba", "2a", 0, 0, 0], ["Ba", "4i", 0.3843, 0, 0.611], ["Ni", "4i", 0.1158, 0, 0.684], ["Ni", "4i", 0.2536, 0, 0.9234], ["Ga", "4i", 0.3138, 0, 0.1997]], "relaxed_in": "r²SCAN", "starting_structure": "a calculated one from the Open Quantum Materials Database"}, "ground_state": {"method": "r²SCAN", "program": "our DFT code", "energy_above_hull_meV_per_atom": 69, "magnetic_order": "none"}, "run_times": {"this_property": ["Our DFT code, r²SCAN single point with Bader charges (9 atoms, 480 k-points): 19 s on 16 vCPUs (AMD EPYC)."]}}